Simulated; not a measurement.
{"material": "amorphous SiO₂/largely crystalline HfO₂ with an oxide layer of 75% Mg and 25% V", "family": "dipole layers between amorphous silica and largely crystalline hafnia", "design": {"dopant": "V", "codopant": "Mg", "share": 75}, "added_cations_1e14_per_cm2": {"Mg": 5.44, "V": 1.81}, "method": "Learned potentials made this structure. NEP89 quenched the two films, and PET-MAD relaxed them, and then, with every mass set to 25 u, melted the middle of the stack at 5000 K, held it at 3200 K for 4.5 ps, cooled it to 1400 K in 9 ps and then to 100 K, and relaxed it. r²SCAN at 500 eV (PAW, Γ point, dipole correction) then relaxed it for up to 12 steps, towards 0.12 eV/Å. Atoms tagged 0 stayed where the potentials put them, and those tagged 2 moved as one body. The undoped stacks' and crystalline oxides' values were calculated beforehand in the DFT code, with the same PAW files. A threshold shift is the vacuum step of a blank, which is the same stack with a layer of HfO₂, less this stack's.", "check_against_measurements": "This method missed its check: for six elements, differences between mean shifts were 0.32 V off, where 0.25 was allowed and predicting no change gives 0.44. That supports a large change's direction, and not its size. The other quantities are unchecked. No measured shift was compared for V.", "limits": "There is no silicon channel, gate metal or fixed charge, and the layer was put at the interface by hand. The potentials have no explicit long-range electrostatics. PET-MAD's energies favour large dipoles more than r²SCAN's do, so it probably exaggerates differences between layers. The slab's free faces can set its gap. The melt's height is fixed by an assumed volume for each oxide, which the added thickness mostly repeats.", "note": "This is one small glass. Its step scatters from glass to glass by 0.6 to 1.2 V, depending on the layer, so only the mean of many is a prediction. A state's shares are as the DFT code divides it among the atoms, and another division would give other shares.", "zero_of_the_shifts": "The blank only adds HfO₂ to HfO₂, which should shift nothing, yet its vacuum step lies 0.26 ± 0.05 V from that of the stack with no layer, for an unknown cause. So the zero of these shifts is unsure by about that much, and those from the blank were mostly more negative than the measured ones.", "threshold_shift_of_all_cells_V": {"mean": -0.298, "standard_error": 0.081, "cells": 127, "mean_from_the_stack_with_no_layer": -0.029}, "r2SCAN": {"vacuum_step_hafnia_less_silica_eV": -1.683, "slab_gap_eV": 2.525, "highest_filled_state_shares": {"O": 0.95, "Si": 0.03, "Hf": 0.0, "Mg": 0.02, "V": 0.0}, "lowest_empty_state_shares": {"O": 0.28, "Si": 0.0, "Hf": 0.02, "Mg": 0.01, "V": 0.69}, "threshold_shift_V": 0.592, "largest_force_left_eV_per_angstrom": 0.31, "dopants": {"Mg": {"effective_coordination_number": 4.07, "oxygen_bond_angstrom": 2.007, "share_of_its_oxygens_on_Si": 0.36, "share_of_its_oxygens_on_Hf": 0.68}, "V": {"effective_coordination_number": 4.05, "oxygen_bond_angstrom": 1.74, "share_of_its_oxygens_on_Si": 0.0, "share_of_its_oxygens_on_Hf": 0.89}}, "Si_O_Si_bridges": 44, "oxygens_on_one_Si": 8, "O_O_bonds": 0}, "structure_from_the_learned_potentials": {"cell_angstrom": [10.5, 10.5, 29.0], "elements": "O O O Si O O Si Si O O O O O O Si O O Si Si O O O Si O O Si Si Si Si O O O Si Si O O O O O O O O O Si O Si O O O O O O Si Si Si O Si O Si O Si O O Si O Si Si O O O O O O O Hf Hf O O O Hf O O O Hf O Hf Hf O O O O Hf O Hf O O Hf O Hf O Hf O O Hf O Hf O O O O O O Hf O O O O Hf Hf Hf O O O O O Hf O Hf O O O Hf Hf Hf O O Hf O Hf O O O O O O O Mg Mg O O O O O Mg O V Mg O Mg O Mg V O", "tags": "0101010001001100011110011111000000101000011100110011001110000000111100112121111221111222211111112111122221221222211122112221111212112112212211211111111111111111111", "positions_angstrom": [[1.491, 1.993, 9.001], [2.587, 3.918, 10.796], [9.067, 2.102, 5.495], [5.053, 8.64, 12.044], [9.126, 8.83, 7.653], [0.573, 4.759, 12.562], [10.117, 4.784, 8.377], [3.852, 3.66, 6.664], [1.049, 8.034, 7.719], [5.011, 8.318, 10.416], [8.272, 7.332, 5.652], [5.706, 0.946, 8.222], [7.568, 2.143, 9.906], [0.276, 10.183, 9.01], [5.2, 6.271, 7.278], [8.322, 10.027, 5.457], [3.523, 3.583, 8.224], [0.82, 0.825, 9.981], [3.602, 2.477, 14.703], [6.821, 4.806, 14.884], [8.487, 8.734, 11.821], [2.605, 4.09, 5.752], [10.39, 8.672, 8.655], [1.683, 10.489, 11.108], [9.288, 6.258, 11.901], [8.633, 2.083, 11.133], [7.526, 10.017, 11.6], [9.842, 4.729, 11.534], [1.323, 4.971, 6.126], [8.034, 4.657, 5.849], [4.728, 7.453, 6.273], [4.507, 6.543, 8.726], [7.152, 0.854, 8.973], [3.943, 8.838, 6.568], [2.483, 8.01, 10.404], [4.949, 4.838, 6.574], [10.177, 4.71, 9.962], [9.481, 3.463, 7.673], [6.614, 1.457, 5.776], [8.233, 0.871, 7.754], [0.058, 4.29, 5.387], [7.301, 10.098, 9.973], [4.529, 1.187, 15.198], [3.801, 7.926, 9.412], [1.112, 4.947, 7.754], [1.286, 8.006, 6.107], [10.127, 1.636, 10.704], [4.008, 2.107, 10.463], [4.82, 10.1, 6.142], [6.773, 6.34, 7.54], [8.787, 3.538, 11.846], [10.001, 7.791, 9.939], [9.26, 3.594, 6.056], [5.319, 1.043, 6.632], [2.846, 2.873, 9.529], [3.607, 9.219, 12.461], [4.032, 3.4, 11.578], [9.29, 6.03, 7.737], [9.034, 8.709, 6.028], [0.013, 8.662, 5.379], [8.076, 6.075, 6.656], [2.578, 8.879, 5.718], [1.52, 6.485, 5.629], [8.101, 0.973, 6.131], [7.448, 6.781, 10.184], [2.165, 9.037, 11.724], [8.69, 7.423, 10.857], [1.192, 8.408, 12.867], [3.565, 8.89, 8.148], [4.25, 2.17, 6.236], [5.175, 4.463, 11.373], [8.134, 0.917, 12.152], [6.88, 5.404, 22.915], [7.13, 7.38, 15.467], [4.168, 5.642, 23.015], [4.711, 9.25, 19.345], [1.455, 2.415, 17.665], [7.418, 3.953, 19.817], [0.07, 7.328, 19.791], [4.285, 1.739, 23.054], [8.192, 0.29, 23.057], [5.663, 9.308, 17.282], [2.023, 2.286, 14.695], [9.604, 9.065, 19.313], [9.309, 9.836, 15.364], [6.95, 7.332, 22.228], [1.386, 3.598, 21.446], [5.247, 7.354, 23.448], [10.466, 3.522, 23.034], [9.786, 4.282, 15.209], [2.941, 8.794, 18.31], [0.491, 8.515, 15.495], [0.072, 8.424, 17.447], [0.213, 3.785, 16.938], [8.259, 1.378, 20.672], [3.809, 5.982, 14.46], [9.543, 9.112, 22.85], [3.442, 9.739, 20.868], [4.211, 5.71, 19.211], [7.706, 5.484, 17.394], [8.019, 2.169, 18.84], [8.009, 8.09, 23.621], [8.295, 6.215, 21.084], [9.158, 5.141, 22.609], [5.676, 1.988, 21.621], [3.252, 3.086, 18.112], [2.699, 2.148, 21.973], [4.879, 5.429, 21.2], [9.962, 7.036, 14.752], [2.314, 5.054, 22.452], [2.963, 0.031, 23.214], [8.468, 9.045, 21.14], [6.37, 3.91, 21.467], [4.032, 3.524, 16.022], [3.818, 1.071, 18.112], [2.586, 6.711, 20.058], [10.242, 6.801, 23.094], [4.158, 8.968, 22.684], [6.528, 7.42, 17.341], [5.376, 0.752, 16.909], [4.616, 3.689, 23.529], [5.476, 0.049, 23.175], [8.003, 3.329, 22.513], [9.414, 3.505, 18.461], [0.807, 10.18, 19.601], [8.994, 5.668, 19.166], [2.701, 3.836, 19.854], [9.37, 1.834, 22.391], [5.031, 4.018, 18.564], [0.191, 0.384, 23.002], [5.386, 7.35, 19.174], [8.417, 5.72, 15.487], [6.812, 0.149, 21.549], [1.58, 7.193, 18.297], [4.946, 6.136, 16.886], [2.862, 7.382, 22.91], [1.672, 0.252, 21.481], [9.008, 0.303, 18.103], [1.278, 6.859, 21.703], [5.783, 8.803, 21.281], [0.368, 1.896, 20.969], [10.448, 5.04, 20.919], [0.82, 8.828, 21.817], [6.141, 0.196, 19.511], [6.695, 2.19, 17.287], [6.12, 9.808, 12.344], [0.364, 6.688, 13.037], [5.742, 6.341, 14.293], [3.992, 2.968, 13.174], [1.047, 10.491, 16.328], [5.533, 7.222, 12.603], [9.64, 2.018, 16.117], [8.189, 7.638, 18.612], [0.857, 3.647, 14.076], [2.713, 5.406, 17.818], [3.053, 5.788, 15.899], [5.942, 4.224, 16.68], [0.05, 5.663, 17.79], [2.001, 0.085, 18.064], [2.101, 7.339, 16.113], [5.812, 6.139, 10.856], [9.873, 0.441, 16.501], [1.721, 4.775, 15.572]]}, "structure_after_r2SCAN": {"cell_angstrom": [10.5, 10.5, 29.0], "elements": "O O O Si O O Si Si O O O O O O Si O O Si Si O O O Si O O Si Si Si Si O O O Si Si O O O O O O O O O Si O Si O O O O O O Si Si Si O Si O Si O Si O O Si O Si Si O O O O O O O Hf Hf O O O Hf O O O Hf O Hf Hf O O O O Hf O Hf O O Hf O Hf O Hf O O Hf O Hf O O O O O O Hf O O O O Hf Hf Hf O O O O O Hf O Hf O O O Hf Hf Hf O O Hf O Hf O O O O O O O Mg Mg O O O O O Mg O V Mg O Mg O Mg V O", "tags": "0101010001001100011110011111000000101000011100110011001110000000111100112121111221111222211111112111122221221222211122112221111212112112212211211111111111111111111", "positions_angstrom": [[1.491, 1.993, 9.001], [2.716, 3.857, 10.761], [9.067, 2.102, 5.495], [5.045, 8.637, 11.942], [9.126, 8.83, 7.653], [0.665, 4.622, 12.37], [10.117, 4.784, 8.377], [3.852, 3.66, 6.664], [1.049, 8.034, 7.719], [5.009, 8.5, 10.303], [8.272, 7.332, 5.652], [5.706, 0.946, 8.222], [7.566, 2.144, 9.9], [0.261, 10.192, 8.998], [5.2, 6.271, 7.278], [8.322, 10.027, 5.457], [3.523, 3.583, 8.224], [0.804, 0.83, 9.969], [3.642, 2.12, 14.287], [6.672, 4.712, 14.393], [8.542, 8.743, 11.833], [2.605, 4.09, 5.752], [10.39, 8.672, 8.655], [1.7, 10.493, 11.072], [9.381, 6.233, 11.907], [8.616, 2.075, 11.136], [7.544, 9.994, 11.604], [9.836, 4.698, 11.5], [1.323, 4.971, 6.126], [8.034, 4.657, 5.849], [4.728, 7.453, 6.273], [4.507, 6.543, 8.726], [7.152, 0.854, 8.973], [3.943, 8.838, 6.568], [2.496, 7.978, 10.4], [4.949, 4.838, 6.574], [10.143, 4.677, 9.938], [9.481, 3.463, 7.673], [6.614, 1.457, 5.776], [8.233, 0.871, 7.754], [0.058, 4.29, 5.387], [7.331, 10.102, 9.976], [4.501, 0.784, 14.738], [3.807, 7.944, 9.4], [1.112, 4.947, 7.754], [1.286, 8.006, 6.107], [10.123, 1.63, 10.722], [4.07, 2.008, 10.3], [4.82, 10.1, 6.142], [6.773, 6.34, 7.54], [8.763, 3.533, 11.837], [10.055, 7.799, 9.954], [9.26, 3.594, 6.056], [5.319, 1.043, 6.632], [2.867, 2.82, 9.487], [3.6, 9.181, 12.438], [4.199, 3.3, 11.391], [9.29, 6.03, 7.737], [9.034, 8.709, 6.028], [0.013, 8.662, 5.379], [8.076, 6.075, 6.656], [2.578, 8.879, 5.718], [1.52, 6.485, 5.629], [8.101, 0.973, 6.131], [7.526, 6.8, 10.199], [2.175, 9.044, 11.674], [8.767, 7.418, 10.896], [1.126, 8.437, 12.788], [3.565, 8.89, 8.148], [4.25, 2.17, 6.236], [5.348, 4.351, 11.164], [8.12, 0.909, 12.152], [6.626, 5.403, 22.394], [6.977, 7.332, 14.983], [3.914, 5.64, 22.494], [4.45, 9.188, 18.815], [1.318, 2.483, 17.147], [7.14, 3.922, 19.3], [-0.227, 7.354, 19.259], [4.03, 1.737, 22.534], [7.938, 0.288, 22.536], [5.51, 9.246, 16.823], [2.075, 1.957, 14.135], [9.35, 9.098, 18.749], [9.08, 9.972, 14.783], [6.695, 7.33, 21.708], [1.131, 3.596, 20.925], [4.992, 7.353, 22.927], [10.211, 3.52, 22.513], [9.713, 4.326, 14.76], [2.711, 8.862, 17.739], [0.23, 8.675, 14.84], [-0.166, 8.555, 16.921], [0.084, 3.923, 16.5], [8.018, 1.37, 20.15], [3.241, 6.074, 13.687], [9.288, 9.11, 22.329], [3.185, 9.722, 20.345], [3.774, 5.636, 18.829], [7.461, 5.464, 16.894], [7.915, 2.249, 18.341], [7.754, 8.088, 23.101], [8.041, 6.213, 20.563], [8.904, 5.14, 22.088], [5.421, 1.986, 21.101], [3.158, 2.954, 17.56], [2.444, 2.146, 21.452], [4.624, 5.427, 20.679], [9.805, 7.063, 14.395], [2.059, 5.052, 21.931], [2.708, 0.029, 22.693], [8.213, 9.044, 20.619], [6.116, 3.908, 20.946], [4.053, 3.058, 15.651], [3.646, 0.992, 17.676], [2.283, 6.85, 19.562], [9.987, 6.8, 22.574], [3.903, 8.967, 22.163], [6.309, 7.358, 16.817], [5.285, 0.688, 16.518], [4.361, 3.687, 23.008], [5.222, 0.048, 22.654], [7.749, 3.327, 21.992], [9.285, 3.626, 18.041], [0.576, 10.198, 19.088], [8.792, 5.737, 18.654], [2.482, 3.875, 19.299], [9.115, 1.832, 21.87], [4.773, 4.163, 17.941], [-0.064, 0.382, 22.481], [5.007, 7.23, 18.499], [8.228, 5.702, 14.977], [6.558, 0.147, 21.028], [1.318, 7.325, 17.745], [4.664, 6.135, 15.828], [2.607, 7.38, 22.389], [1.417, 0.25, 20.96], [8.77, 0.348, 17.59], [1.023, 6.857, 21.182], [5.528, 8.801, 20.76], [0.106, 1.912, 20.438], [10.226, 5.069, 20.408], [0.565, 8.826, 21.297], [5.864, 0.153, 18.987], [6.572, 2.186, 16.843], [6.138, 9.743, 12.339], [0.672, 6.452, 13.033], [5.388, 6.144, 13.956], [4.231, 2.802, 12.938], [0.807, 10.582, 15.83], [5.436, 7.148, 12.352], [9.465, 2.12, 15.707], [7.916, 7.674, 18.075], [0.924, 3.393, 13.765], [2.514, 5.7, 17.269], [2.857, 6.007, 15.299], [5.815, 4.092, 16.161], [-0.189, 5.788, 17.25], [1.772, 0.103, 17.542], [1.845, 7.45, 15.508], [5.862, 6.08, 10.677], [9.644, 0.512, 16.001], [1.705, 4.652, 15.186]]}, "run_times": ["melt and quench of 2 cells with the learned potential PET-MAD, 64 runs (163 atoms): 3,228 to 6,364 s each on 4 vCPUs (AMD EPYC, Intel Xeon).", "r²SCAN relaxation, 128 runs (163 atoms): 107 to 753 s each on 16 vCPUs (AMD EPYC, Intel Xeon).", "HSE06 single point, 4 runs (163 atoms): 547 to 902 s each on 16 vCPUs (AMD EPYC, Intel Xeon)."]}